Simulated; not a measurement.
{"formula": "Ba3Te", "space_group": "R-3m", "property": "Bader charges", "method": {"name": "r²SCAN+rVV10, with Bader's analysis of the density", "program": "our DFT code", "known_error": "In our tests on over 100 crystals, our DFT code's and VASP's mean charges of an element differed by 0.01 e in the median, and by about 0.3 e at most, in perchlorates, where our DFT code's match a calculation with all the electrons."}, "notes": ["Sites are numbered by element in the order of the structure's list, and are given only where an element's atoms differ by 0.05 e or more.", "A Bader charge is not an oxidation state: in a salt it's usually smaller, and in an alloy it also counts how the atoms share the space.", "Our own script averages the atoms' charges, and gives any maximum of the density on a bond between two like atoms of a non-metal or metalloid to those atoms.", "The values leave out spin–orbit coupling.", "The remaining notes are on the crystal's structure and ground state.", "r²SCAN+rVV10 can give a metal moments that are too large, or that the real one lacks, and can choose the wrong order."], "caution": "Some of these results are doubtful; see the notes after them.", "structure": {"cell": {"a": 4.734, "c": 36.041}, "sites": [["Ba", "3a", 0, 0, 0], ["Ba", "6c", 0, 0, 0.2255], ["Te", "3b", 0, 0, 0.5]], "relaxed_in": "r²SCAN+rVV10", "starting_structure": "a calculated one from the Alexandria database"}, "values": {"mean_charges_e": null}, "ground_state": {"method": "r²SCAN+rVV10", "program": "our DFT code", "energy_above_hull_meV_per_atom": 85, "magnetic_order": "antiferromagnetic"}, "notes_on_the_results": {"notes": ["A run for this analysis departs from the ground state's: a moment differs by 0.32 μB. So one of the two isn't converged, or they are in different states. For that reason its figures, which follow, don't count as the crystal's values.", "Bader charges, in e, as each element's mean: Ba +0.50 and Te −1.49.", "Where an element's atoms differ, their charges by site are: Ba1 −0.52 and Ba2 +0.95 to +1.03.", "The atoms' regions have mean volumes, in Å³, of: Ba 59.5 and Te 54.7.", "The remaining notes are on the crystal's structure and ground state.", "Relaxing the crystal in its magnetic order failed or led to another order, so its structure is not its own minimum."]}, "run_times": {"this_property": ["Our DFT code, r²SCAN+rVV10 single point with Bader charges, 2 runs (16 atoms, 108 k-points, spin-polarised): 11 to 51 min each on 16 vCPUs (Intel Xeon)."]}}